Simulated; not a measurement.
{"formula": "Sc3ZnGa2", "space_group": "P-3m1", "property": "electric field gradients and quadrupole couplings", "method": {"name": "r²SCAN", "program": "dft", "known_error": "In our tests on 74 crystals, 83 quadrupole couplings of various elements lay typically 10% from the measured ones, and within 25% four times in five, though small ones can be far off."}, "notes": ["The gradients are for atoms at rest. Vzz is the tensor's principal value of largest size. A coupling is the size of eQVzz/h, for the isotope's tabulated quadrupole moment Q (Stone, IAEA, INDC(NDS)-0833, 2021). A site's number counts its element's sites in the structure's order."], "caution": "Some of these results are doubtful; see the notes after them.", "structure": {"cell": {"a": 4.714, "c": 11.551}, "sites": [["Sc", "2c", 0, 0, 0.2504], ["Sc", "2d", "1/3", "2/3", 0.0824], ["Sc", "2d", "1/3", "2/3", 0.5819], ["Zn", "2d", "1/3", "2/3", 0.3321], ["Ga", "1a", 0, 0, 0], ["Ga", "1b", 0, 0, 0.5], ["Ga", "2d", "1/3", "2/3", 0.8274]], "relaxed_in": "r²SCAN", "starting_structure": "a calculated one from the Alexandria database"}, "values": {"sites": {"Sc1": {"Vzz_1e21_V_per_m2": 0.1, "asymmetry": 0.0, "isotope": "45Sc", "quadrupole_coupling_size_MHz": 0.514, "highest_NQR_line_MHz": 0.11}, "Sc2": {"Vzz_1e21_V_per_m2": -0.16, "asymmetry": 0.0, "isotope": "45Sc", "quadrupole_coupling_size_MHz": 0.855, "highest_NQR_line_MHz": 0.183}, "Sc3": {"Vzz_1e21_V_per_m2": 0.11, "asymmetry": 0.0, "isotope": "45Sc", "quadrupole_coupling_size_MHz": 0.576, "highest_NQR_line_MHz": 0.124}, "Zn": {"Vzz_1e21_V_per_m2": 0.01}, "Ga1": {"Vzz_1e21_V_per_m2": -0.06, "asymmetry": 0.0, "Vzz_axis": "along c (towards a neighbouring Sc)", "isotope": "69Ga", "quadrupole_coupling_size_MHz": 0.252, "highest_NQR_line_MHz": 0.126}, "Ga2": {"Vzz_1e21_V_per_m2": 0.12, "asymmetry": 0.0, "Vzz_axis": "along c (towards a neighbouring Sc)", "isotope": "69Ga", "quadrupole_coupling_size_MHz": 0.508, "highest_NQR_line_MHz": 0.254}, "Ga3": {"Vzz_1e21_V_per_m2": 0.35, "asymmetry": 0.0, "Vzz_axis": "along c (towards a neighbouring Sc)", "isotope": "69Ga", "quadrupole_coupling_size_MHz": 1.47, "highest_NQR_line_MHz": 0.734}}}, "ground_state": {"method": "r²SCAN", "program": "dft", "energy_above_hull_meV_per_atom": 22, "magnetic_order": "none"}, "notes_on_the_results": {"notes": ["At Ga1, a coarser mesh of k-points changes the gradient by 16%.", "At Ga3, a coarser mesh of k-points changes the gradient by 8%.", "By Löwdin's projections, Ga1's p orbital along the axis of Vzz holds 0.86 electrons, and the two across it 0.86 each on average; Ga2's p orbital along the axis of Vzz holds 1.01 electrons, and the two across it 1.02 each on average; Ga3's p orbital along the axis of Vzz holds 0.92 electrons, and the two across it 0.94 each on average. These counts move charge from anions to cations, so they compare only between sites with like neighbours, and to about 0.03 electron. In our tests an imbalance of under 0.2 electron followed the gradient poorly.", "At Sc1, Sc2, Sc3 and Zn, a coarser mesh of k-points may change the gradient by up to a quarter, or by 0.04 × 10²¹ V/m² where it is small.", "At Zn the asymmetry comes out as 0.00, and 67Zn's coupling and highest NQR line as 0.026 and 0.008 MHz. Only Vzz is given as a value, and it shows only that the gradient is near zero, since in a metal so small a one may be mostly the k-mesh's noise."]}, "run_times": {"this_property": ["r²SCAN single point with electric field gradients (12 atoms, 1,125 k-points): 15 s on 16 vCPUs (AMD EPYC).", "r²SCAN single point with electric field gradients (12 atoms, 540 k-points): 29 s on 4 vCPUs (AMD EPYC).", "r²SCAN single point (12 atoms, 540 k-points): 38 s on 4 vCPUs (AMD EPYC).", "Together these used 8.5 vCPU-minutes."]}}